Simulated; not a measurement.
{"formula": "K2SrHfTe4", "space_group": "P2/m", "property": "orbital make-up of the electronic states", "method": {"name": "r²SCAN+rVV10, with Löwdin's projections of the states", "program": "our DFT code", "known_error": "In our tests on 61 crystals, our DFT code and VASP agreed within 0.05 eV on a centre and 1 point on a share nine times in ten, but another choice of orbitals often changes a share by 10 to 60% of itself, and typically moves a centre by 0.1 eV, or by 0.3 for an early metal's d and 0.7 for a metal's p."}, "notes": ["Our DFT code projects the states on free atoms' orbitals, made orthogonal by Löwdin's method, and our own script averages over energy, so counts and shares are approximate.", "A shell's centre is the mean energy of the middle 80% of its filled states, over all its element's atoms, and its marks are the means around their 10% and 90% points. Its count includes its share of the bonds, so a formally empty shell has one too.", "Energies are from the valence-band top, and states are counted down to −17 eV. A shell may have gaps between its marks, so its centre is a mean and needn't be a level. Weight in a distant band can pull a mark far out, and the centre too.", "The shares of the highest filled and the lowest empty state are means over any states that are degenerate with them. Those within 0.3 eV can differ, since a flatter band nearby can outweigh that state.", "The rest of the states lies in shells that aren't named, such as most elements' outer s, or in no orbital, as between the atoms. Most metals' empty p shells aren't projected on, so their neighbours' counts and shares take in part of that weight.", "The empty d shell of Sr is projected on for the shares, and not for the counts.", "The d shell of Sr is wide enough to take in part of the neighbours' states, so its weight in the filled states can be too high.", "These states are calculated without spin–orbit coupling, which would split Hf 5d and Te 5p.", "The remaining notes are on the crystal's structure and ground state.", "Without spin–orbit coupling, a narrow gap in r²SCAN+rVV10 of a compound of Sb, Te, Hg or Tl can be too wide as well as too narrow.", "With spin–orbit coupling a gap in r²SCAN+rVV10 is usually too narrow, so it needn't be nearer the real one than the gap without."], "values": {"filled_shells": {"K 3p": {"electrons_per_atom": 6.0, "centre_eV": -14.21, "lower_mark_eV": -14.7, "upper_mark_eV": -13.7}, "Hf 5d": {"electrons_per_atom": 2.6, "centre_eV": null, "lower_mark_eV": null, "upper_mark_eV": -1.6}, "Te 5s": {"electrons_per_atom": 1.8, "centre_eV": -10.45, "lower_mark_eV": -11.1, "upper_mark_eV": -9.6}, "Te 5p": {"electrons_per_atom": 5.0, "centre_eV": -1.99, "lower_mark_eV": -3.4, "upper_mark_eV": -0.8}}, "shares_within_0.3_eV_of_the_valence_band_top_percent": {"Te 5p": 94, "Hf 5d": 2, "Sr 4d": 2, "the rest": 2}, "shares_within_0.3_eV_of_the_conduction_band_bottom_percent": {"Hf 5d": 79, "Te 5p": 7, "Sr 4d": 2, "Te 5s": 1, "the rest": 11}, "shares_of_the_highest_filled_state_percent": {"Te 5p": 99, "the rest": 1}, "shares_of_the_lowest_empty_state_percent": {"Hf 5d": 81, "Sr 4d": 4, "Te 5p": 3, "Te 5s": 1, "the rest": 11}}, "structure": {"cell": {"a": 7.926, "b": 4.41, "c": 8.433, "beta": 106.87}, "sites": [["K", "1a", 0, 0, 0], ["K", "1e", 0.5, 0.5, 0], ["Sr", "1f", 0, 0.5, 0.5], ["Hf", "1g", 0.5, 0, 0.5], ["Te", "2m", 0.2721, 0, 0.7132], ["Te", "2n", 0.2925, 0.5, 0.2972]], "relaxed_in": "r²SCAN+rVV10", "starting_structure": "a calculated one from the Alexandria database"}, "ground_state": {"method": "r²SCAN+rVV10", "program": "our DFT code", "energy_above_hull_meV_per_atom": 33, "magnetic_order": "none"}, "notes_on_the_results": {"notes": ["Part of Hf 5d lies far down, among the s bands, which pull its lower mark down to −8.0 eV, and can pull its centre too, which comes out at −2.83 eV, so neither is given as a value.", "The highest energy at which K 3p holds most of the states is −13.66 eV, with no empty range between that and the next filled states."]}, "run_times": {"this_property": ["Our DFT code, r²SCAN+rVV10 single point with density of states, 2 runs (8 atoms, 112 k-points, 728-point k-mesh for the density of states): 32 to 39 s each on 16 vCPUs (Intel Xeon).", "Of these, the runs added for the analysis of the shells (methods run: r²SCAN+rVV10) used 10 vCPU-minutes.", "Of these, the runs added for the analysis of the band edges (methods run: r²SCAN+rVV10) used 8.5 vCPU-minutes.", "A calculation may also rest on runs that weren't added for it."]}}